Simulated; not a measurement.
{"formula": "Mg3Pt7", "space_group": "C2/m", "property": "optical response and colour of a metal", "method": {"name": "r²SCAN", "program": "dft", "known_error": "In our tests on 21 metals, its reflectance near 633 nm missed the measured one by 4 percentage points in the median, but by 19 to 28 in copper, TiN and AuAl₂, and in an earlier test by 38 in VN."}, "notes": ["The spectrum is that of independent particles, without local fields or spin–orbit coupling. The free electrons' damping isn't calculated, but taken as 0.1 eV. The transitions between bands are smeared by 0.1 eV, and their lifetimes, which would smooth peaks and dips, are left out.", "A reflectance is a flat surface's at normal incidence, and the colour is that of its mirror reflection in daylight. They and ε are means over polarisations. The film is free-standing and has that mean ε, and the sunlight is AM1.5G. The sphere is far smaller than the wavelength, and a value for a range is a mean over photon energy.", "The lowest plasmon is taken as the first energy at which ε₁ rises through zero with an ε₂ under 2, or under 5 if that zero is sharp. The strongest peak of energy loss can lie far higher. Over 8 eV ε₁ often grazes zero, so the plasmon can be many eV wide, and another zero could have counted. Its energy hasn't been tested against measurement."], "structure": {"cell": {"a": 14.296, "b": 3.956, "c": 5.543, "beta": 102.69}, "sites": [["Mg", "2a", 0, 0, 0], ["Mg", "4i", 0.194, 0, 0.6065], ["Pt", "2c", 0, 0, 0.5], ["Pt", "4i", 0.2017, 0, 0.1051], ["Pt", "4i", 0.3973, 0, 0.6976], ["Pt", "4i", 0.4, 0, 0.1971]], "relaxed_in": "r²SCAN", "starting_structure": "a calculated one from the Alexandria database"}, "values": {"unscreened_plasma_energy_of_free_electrons_eV": 3.92, "least_unscreened_plasma_energy_over_polarisations_eV": 3.17, "polarisation_of_plasmon_and_onset": "in the direction in which the crystal conducts best", "lowest_plasmon_eV": 23.64, "interband_onset_eV": null, "reflectance_percent": {"450 nm": 58, "550 nm": 59, "633 nm": 61, "650 nm": 62}, "permittivity_at_633_nm": {"ε1": -6.7, "ε2": 21}, "interband_ε2": {"0.5 eV": 99, "0.75 eV": 78, "1 eV": 60, "1.25 eV": 37, "1.5 eV": 29, "2 eV": 20, "3 eV": 14, "5 eV": 5.4}, "plasmonic_quality_−ε1/ε2_at_633_nm": 0.32, "colour_CIELAB": {"L*": 82, "a*": 1, "b*": 1, "C*": 1}, "sunlight_absorbed_by_an_opaque_piece_percent": 34, "daylight_through_a_10_nm_film_percent": 21, "width_of_hyperbolic_range_eV": 0.0, "absorption_of_a_small_sphere_in_water_um2_per_um3": {"400 to 700 nm": 15, "700 to 1350 nm": 3.9}, "mean_interband_ε2_from_800_to_2500_nm": 58}, "ground_state": {"method": "r²SCAN", "program": "dft", "energy_above_hull_meV_per_atom": 17, "magnetic_order": "none"}, "notes_on_the_results": {"notes": ["The free electrons' plasma energy is 3.92 eV (4.3 at 16° from c, 4.2 along b and 3.2 at 29° from a). The plasmon is given for light polarised in the direction in which the crystal conducts best. That polarisation's ε₁ first rises through zero at 8.63 eV, but with an ε₂ of 3.2 that is too damped to count as a plasmon. With such a loss a zero counts only if its width is under a fifth of its energy, and this one's width is 7.99 eV. The lowest zero that is sharp, or has little loss, is the plasmon at 23.64 eV.", "For light polarised in the direction in which the crystal conducts best, the ε₂ of the transitions between bands is already over 1 at 0.3 eV, the lowest energy that is looked at, so no onset is given. A clear window, in which it stays under 1 just above the plasmon, is looked for only where the plasmon lies under 5 eV.", "At 633 nm, depending on the polarisation, the reflectance runs from 58 to 65%, a contrast of 7 points.", "The absorption of a small sphere of it in water has no strong, clear peak between 0.5 and 5 eV, but rises to 84 μm² per μm³ by 5 eV. The sphere's plasmon needs ε₁ near −3.5 and a small ε₂.", "From 0.50 eV to 0.76 eV, ε₁ is negative for one polarisation and positive for another, and that is the widest of several such stretches. But to count as hyperbolic it has to be larger in size than ε₂ in both, and no such range is 0.05 eV wide. Within that stretch it comes nearest at 0.64 eV, where ε is −40 + 86i at 23° from c and 5.5 + 94i at 36° from a."]}, "run_times": {"this_property": ["r²SCAN single point with independent-particle optics (10 atoms, 405 k-points, 161 bands, k·p interpolation between the k-points): 61 s on 16 vCPUs (AMD EPYC)."]}}